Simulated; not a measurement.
{"formula": "Y2W2O7", "space_group": "C2/m", "property": "altermagnetism and spin splitting", "method": {"name": "r²SCAN+U (U = 3 eV on W)", "program": "dft", "known_error": "Its classing of a given order agreed with a second analysis for all 137 antiferromagnets in our tests, so it is as sure as the calculated order and structure."}, "notes": ["These values belong to the calculated collinear order, which may well not be the real one, and another order would have others.", "The values leave out spin–orbit coupling.", "The remaining notes are on the crystal's structure and ground state.", "The gap in r²SCAN+U may be too narrow, but a U on Mo or W can also open a gap in a crystal that is really a metal.", "The magnetic orders were compared without spin–orbit coupling, which is strong on W, and can change which is lowest.", "r²SCAN+U can choose the wrong magnetic order, or give one to a crystal that really has none."], "caution": "The crystal's structure or ground state is in some doubt; see the notes after the results.", "values": {"is_altermagnet": false, "largest_spin_moment_within_a_sphere_μB": 1.46}, "structure": {"cell": {"a": 12.416, "b": 7.274, "c": 7.307, "beta": 123.97}, "sites": [["Y", "2a", 0, 0, 0], ["Y", "2c", 0, 0, 0.5], ["Y", "4e", 0.25, 0.25, 0], ["W", "2b", 0, 0.5, 0], ["W", "2d", 0, 0.5, 0.5], ["W", "4f", 0.25, 0.25, 0.5], ["O", "4i", 0.1243, 0, 0.8749], ["O", "4i", 0.1628, 0, 0.3929], ["O", "4i", 0.4094, 0, 0.1522], ["O", "8j", 0.1199, 0.2929, 0.1621], ["O", "8j", 0.1309, 0.2753, 0.6039]], "relaxed_in": "r²SCAN+U (U = 3 eV on W)", "starting_structure": "a calculated one from the Alexandria database"}, "ground_state": {"method": "r²SCAN+U", "program": "dft", "energy_above_hull_meV_per_atom": 52, "magnetic_order": "antiferromagnetic", "kind_of_order_is_decided_in_this_method": false}, "notes_on_the_results": {"notes": ["In the calculated order, spins are opposed in half of the W2–W3 pairs at 3.60 Å and in none of the W3–W3 pairs at 3.64 Å. An element's sites are numbered as they come in the structure. The real crystal's pattern can be another.", "It isn't an altermagnet, since a translation takes one spin's atoms to the other's, which makes the two spins' bands the same at every k-point. None of the orders that were searched is one.", "The remaining notes are on the crystal's structure and ground state.", "One compound that might be among its lowest competing phases, W₈O₂₁ (from the Materials Project, space group Pbam, with 116 atoms in its primitive cell), went uncalculated, so the energy above the hull may be too low.", "Another structure of this formula, one from the Materials Project in space group I4_1/a, lies 5 meV per atom below the crystal.", "The lowest calculated mixture of competing phases rests on the fitted energy of W, with which that metal's compounds are usually off by 0.1 eV for each of its atoms, and seldom by over 0.3. Alloys and other metal-rich compounds of W are left out in r²SCAN+U, and one of them might lower the mixture.", "The magnetic order is undecided, since the lowest states are too close to rank with confidence.", "In its magnetic order, a distortion shifts atoms by up to 0.05 Å, which is averaged out in the structure that is given.", "The ground state's band edges weren't searched for again with spin–orbit coupling, so its gap with that may be too wide."]}}